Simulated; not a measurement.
{"formula": "SrCrO4", "space_group": "I4_1/a", "property": "elastic stiffness", "method": {"name": "r²SCAN, from the stresses under strains of about 1% with the atoms relaxed, at 0 K", "program": "dft", "known_error": "In our tests of r²SCAN on semiconductors and insulators without moments, the bulk modulus was typically 6% from the measured one (167 crystals), and the shear modulus 4%, mostly too high (57)."}, "notes": ["The constants are the independent ones, in Voigt's notation, with x along a and y in the plane of a and b.", "The first three moduli are a polycrystal's, as Hill's means of Reuss's and Voigt's bounds, and they give the sound speeds and the Debye temperature. The hydrostatic bulk modulus is a single crystal's, in the limit of zero pressure. The minimum conductivity is Cahill's estimate of what vibrations alone would carry in the same solid fully disordered, at high temperature, and isn't the crystal's.", "An elastically stable crystal can still have unstable vibrations.", "The remaining notes are on the crystal's structure and ground state.", "In a chromate or an alkali metal's vanadate, the gap in r²SCAN can be too wide, as four were by 15 to 23% in our tests."], "structure": {"origin_choice": 2, "cell": {"a": 5.189, "c": 12.325}, "sites": [["Sr", "4a", 0, 0.25, 0.125], ["Cr", "4b", 0, 0.25, 0.625], ["O", "16f", 0.1067, 0.0101, 0.6995]], "relaxed_in": "r²SCAN", "starting_structure": "a calculated one from the Open Quantum Materials Database"}, "values": {"bulk_modulus_GPa": 77.3, "shear_modulus_GPa": 32.4, "young_modulus_GPa": 85.3, "poisson_ratio": 0.32, "elastically_stable": true, "elastic_constants_GPa": {"C11": 124, "C12": 58.9, "C13": 54.0, "C33": 116, "C44": 37.1, "C66": 34.1, "C16": -17.1}, "density_g_per_cm3": 4.08, "hydrostatic_bulk_modulus_GPa": 77.2, "bulk_modulus_bounds_GPa": [77.2, 77.5], "shear_modulus_bounds_GPa": [30.1, 34.8], "universal_anisotropy_index": 0.78, "bulk_over_shear_modulus": 2.39, "young_moduli_along_x_y_z_GPa": [70.1, 70.1, 84.1], "linear_compressibilities_along_x_y_z_per_TPa": [4.04, 4.04, 4.86], "longitudinal_sound_speed_km_per_s": 5.44, "transverse_sound_speed_km_per_s": 2.82, "mean_sound_speed_km_per_s": 3.16, "debye_temperature_K": 392, "minimum_lattice_thermal_conductivity_W_per_m_K": 1.1}, "measured": ["Measured on SrCrO4 (P21/c): density 3.9 g/cm³.", "Measured on SrCrO4 (monoclinic, P21/c): density 3.895 g/cm³ (288 K)."], "ground_state": {"method": "r²SCAN", "program": "dft", "energy_above_hull_meV_per_atom": 14, "magnetic_order": "none"}, "notes_on_the_results": {"notes": ["The remaining notes are on the crystal's structure and ground state.", "The crystal lies 14 meV per atom above another structure of this formula, a measured one (COD 9014695) in space group P2_1/c."]}, "run_times": {"this_property": ["r²SCAN relaxation in a fixed cell for the elastic constants, 5 runs (12 atoms, 128 k-points): from 5 s (1 step) to 15 s (5 steps) on 16 vCPUs (AMD EPYC), summing to 54 s."]}}